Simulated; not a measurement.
{"formula": "PdZrTe2", "space_group": "P2_1/c", "property": "electric field gradients and quadrupole couplings", "method": {"name": "r²SCAN+rVV10", "program": "our DFT code", "known_error": "In our tests on 74 crystals, 83 quadrupole couplings of various elements lay typically 10% from the measured ones, and within 25% four times in five, though small ones can be far off."}, "notes": ["The gradients are for atoms at rest. Vzz is the tensor's principal value of largest size. A coupling is the size of eQVzz/h, for the isotope's tabulated quadrupole moment Q (Stone, IAEA, INDC(NDS)-0833, 2021). A site's number counts its element's sites in the structure's order.", "Spin–orbit coupling is left out, which can move the gradients at and beside Te. In our tests it moved some heavy elements' by next to nothing, and Bi's in Bi₂Se₃ by over half.", "The gradient at Pd is what is left of large parts that cancel. In our repeats of gradients over 0.3 × 10²¹ V/m² that passed our other checks, our DFT code's and VASP's sizes differed by over a quarter at 3 of 36 sites of Pd and 12 of 55 of Pt."], "caution": "Some of these results are doubtful; see the notes after them.", "structure": {"cell": {"a": 8.319, "b": 6.876, "c": 8.519, "beta": 117.49}, "sites": [["Pd", "4e", 0.1118, 0.1559, 0.0627], ["Zr", "4e", 0.0287, 0.5309, 0.8113], ["Te", "4e", 0.2283, 0.7379, 0.1574], ["Te", "4e", 0.3181, 0.2486, 0.9034]], "relaxed_in": "r²SCAN+rVV10", "starting_structure": "a calculated one from the Alexandria database"}, "values": {"sites": {"Pd": {"Vzz_1e21_V_per_m2": 6.86, "asymmetry": 0.26, "Vzz_axis": "at 46° to its shortest bond (to Te)", "isotope": "105Pd", "quadrupole_coupling_size_MHz": 109, "highest_NQR_line_MHz": 32.4}, "Zr": {"Vzz_1e21_V_per_m2": 7.6, "asymmetry": 0.84, "isotope": "91Zr", "quadrupole_coupling_size_MHz": 32.3, "highest_NQR_line_MHz": 8.78}, "Te1": {"Vzz_1e21_V_per_m2": 25.8, "asymmetry": 0.28}, "Te2": {"Vzz_1e21_V_per_m2": 22.2, "asymmetry": 0.73}}}, "ground_state": {"method": "r²SCAN+rVV10", "program": "our DFT code", "energy_above_hull_meV_per_atom": 23, "magnetic_order": "none"}, "notes_on_the_results": {"notes": ["By Löwdin's projections, Pd's d orbitals hold 9.28 electrons, and dxy + dx²−y² − (dxz + dyz)/2 − dz² is −0.03, with z along the axis of Vzz. These counts move charge from anions to cations, so they compare only between sites with like neighbours, and to about 0.03 electron. A positive imbalance makes Vzz more positive, but uneven p orbitals, which aren't counted, often outweigh it.", "At Zr, Te1 and Te2, a coarser mesh of k-points may change the gradient by up to a quarter, or by 0.04 × 10²¹ V/m² where it is small.", "Where the asymmetry is near 1, Vzz's sign and axis say little.", "The remaining notes are on the crystal's structure and ground state.", "Another structure of this formula, one built by analogy with a form of PdThTe₂, in space group P3m1, lies 23 meV per atom below the crystal.", "The ground state's bands, in r²SCAN+rVV10, touch or overlap only slightly, and that functional can close a real gap."]}, "run_times": {"this_property": ["Our DFT code, r²SCAN+rVV10 single point with electric field gradients, 2 runs (16 atoms): 38 s (216 k-points) and 88 s (504 k-points) on 16 vCPUs (Intel Xeon).", "Our DFT code, r²SCAN+rVV10 single point (16 atoms, 216 k-points): 74 s on 16 vCPUs (Intel Xeon).", "Together these used 53 vCPU-minutes."]}}